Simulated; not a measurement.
{"formula": "NbMo15", "space_group": "Pm-3m", "property": "relaxed structure and formation energy", "method": {"name": "r²SCAN", "program": "dft", "known_error": "On alloys and other crystals with few anions or none in our tests, it missed measured formation enthalpies by 0.05 eV per atom and volumes by 1.5% on average. Its competing phases and elements may have used any of our builds. Put on one zero, their energies agreed within 0.13 meV per atom in nine of ten, but about one magnetic run in fifty ended in another state."}, "notes": ["A learned potential took the relaxation's first steps, and DFT finished it. No distortion of lower symmetry was looked for, except any that an order of spins or orbitals brings, so the crystal may be unstable against one.", "The hull is built from a list of measured and predicted phases of these elements, in the same method. Most of those were relaxed by a learned potential and then loosely by DFT, which in a few left the potential's cell as it was.", "In our tests the cohesive energies of 22 transition metals missed by 0.4 eV per atom on average, and a compound carries its elements' errors in proportion.", "The states at the Fermi level are averaged over about 0.1 eV.", "A label such as Mo1 counts that element's sites, in the structure's order.", "The formation energy is relative to bcc Nb and bcc Mo.", "Our list of phases has no other structure of this formula, so none was compared."], "values": {"formation_energy_eV_per_atom": -0.026, "energy_above_hull_meV_per_atom": 0, "cohesive_energy_eV_per_atom": 5.71, "band_gap_eV": 0.0, "states_at_fermi_level_per_eV_per_atom": 0.44, "unenhanced_sommerfeld_coefficient_mJ_per_K2_per_mol_of_atoms": 1.04, "density_g_per_cm3": 10.09, "volume_Å3_per_atom": 15.75, "magnetic_order": "none", "dimensions_of_bonding": 3, "is_polar": false, "nearest_neighbours_Å": {"Mo–Mo": 2.72, "Nb–Mo": 2.75}, "neighbours": {"Nb": "14 Mo (8 at 2.75 and 6 at 3.16 Å)", "Mo1": "14 Mo (8 at 2.72 and 6 at 3.16 Å)", "Mo2": "14 Mo (8 at 2.73 and 6 at 3.16 Å)", "Mo3": "12 Mo (8 at 2.74 and 4 at 3.16 Å) and 2 Nb at 3.16 Å", "Mo4": "13 Mo (7 at 2.72 to 2.74 and 6 at 3.14 to 3.17 Å) and 1 Nb at 2.75 Å"}, "lowest_mixture_of_other_formulas": [{"formula": "NbMo7", "space_group": "P4/mmm", "share_of_atoms": 0.5, "formation_energy_eV_per_atom": -0.048, "structure_is_from": "OQMD"}, {"formula": "Mo", "share_of_atoms": 0.5}], "energy_above_that_mixture_meV_per_atom": -2}, "structure": {"cell": {"a": 6.317}, "sites": [["Nb", "1a", 0, 0, 0], ["Mo", "1b", 0.5, 0.5, 0.5], ["Mo", "3c", 0, 0.5, 0.5], ["Mo", "3d", 0.5, 0, 0], ["Mo", "8g", 0.2512, 0.2512, 0.2512]], "relaxed_in": "r²SCAN", "before_relaxation": {"source": "a guess, made by putting other elements into another crystal's structure, and relaxing or resizing it with learned potentials", "space_group": "Pm-3m", "cell": {"a": 6.335}, "sites": [["Nb", "1a", 0, 0, 0], ["Mo", "1b", 0.5, 0.5, 0.5], ["Mo", "3c", 0, 0.5, 0.5], ["Mo", "3d", 0.5, 0, 0], ["Mo", "8g", 0.2518, 0.2518, 0.2518]]}}, "notes_on_the_results": {"notes": ["The relaxed crystal is itself among the listed phases, one built by analogy with a form of NbWMo₁₄.", "No lower state came from starting with parallel or opposed spins."]}, "run_times": {"relaxation_and_ground_state": ["The learned potential PET-MAD, first guess at the structure, which DFT may not use (16 atoms): 13 s on 4 vCPUs (AMD EPYC).", "r²SCAN single point, 7 runs (16 atoms): from 7 s (128 k-points, light settings) to 27 s (128 k-points, spin-polarised, light settings) on 4 vCPUs (AMD EPYC), summing to 1.8 min.", "r²SCAN single point, 4 runs: from 10 s (16 atoms, 864 k-points) to 30 s (32 atoms, 64 k-points, spin-polarised, light settings) on 16 vCPUs (AMD EPYC), summing to 67 s.", "r²SCAN relaxation (16 atoms, 256 k-points, 5 steps): 10 s on 16 vCPUs (AMD EPYC).", "r²SCAN single point with band energies (16 atoms, 256 k-points, bands at 44 k-points): 8 s on 16 vCPUs (AMD EPYC).", "Together these used 31 vCPU-minutes."]}}